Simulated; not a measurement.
{"formula": "Cs2NaErCl6", "space_group": "Fm-3m", "property": "electric field gradients and quadrupole couplings", "method": {"name": "r²SCAN+rVV10", "program": "our DFT code", "known_error": "In our tests on 74 crystals, 83 quadrupole couplings of various elements lay typically 10% from the measured ones, and within 25% four times in five, though small ones can be far off."}, "notes": ["The gradients are for atoms at rest. Vzz is the tensor's principal value of largest size. A coupling is the size of eQVzz/h, for the isotope's tabulated quadrupole moment Q (Stone, IAEA, INDC(NDS)-0833, 2021).", "Any hyperfine field from the 4f moments of Er is left out.", "The remaining notes are on the crystal's structure and ground state.", "Er is calculated as trivalent, with its 4f electrons held in the core, so their moment and levels are left out. Its PAW file is pslibrary's, regenerated with an added f projector that was set by agreement with VASP.", "The gap in r²SCAN+rVV10 is usually too narrow, but the 4f levels that are left out, above all Pr's and Tb's, can really lie inside a wide gap, and make the real one narrower still."], "structure": {"cell": {"a": 10.59}, "sites": [["Cs", "8c", 0.25, 0.25, 0.25], ["Na", "4a", 0, 0, 0], ["Er", "4b", 0.5, 0.5, 0.5], ["Cl", "24e", 0.2555, 0, 0]], "relaxed_in": "r²SCAN+rVV10", "starting_structure": "a calculated one from the Materials Project"}, "values": {"sites": {"Cs": {"Vzz_1e21_V_per_m2": 0.0}, "Na": {"Vzz_1e21_V_per_m2": 0.0}, "Er": {"Vzz_1e21_V_per_m2": 0.0}, "Cl": {"Vzz_1e21_V_per_m2": 3.4, "asymmetry": 0.0, "Vzz_axis": "along ⟨100⟩ (along its bonds to Er and Na)", "isotope": "35Cl", "quadrupole_coupling_size_MHz": 6.72, "highest_NQR_line_MHz": 3.36}}}, "ground_state": {"method": "r²SCAN+rVV10", "program": "our DFT code", "energy_above_hull_meV_per_atom": 0, "magnetic_order_without_4f_moments": "none"}, "notes_on_the_results": {"notes": ["Among the atoms of Cl, Vzz lies along 3 different directions.", "By Löwdin's projections, Cl's p orbital along the axis of Vzz holds 1.81 electrons, and the two across it 1.85 each on average. These counts move charge from anions to cations, so they compare only between sites with like neighbours, and to about 0.03 electron. In our tests an imbalance of under 0.2 electron followed the gradient poorly."]}, "run_times": {"this_property": ["Our DFT code, r²SCAN+rVV10 single point with electric field gradients (10 atoms, 5×5×5 k-mesh): 7 s on 4 vCPUs (AMD EPYC).", "Our DFT code, r²SCAN+rVV10 single point (10 atoms, 5×5×5 k-mesh): 10 s on 4 vCPUs (AMD EPYC).", "Together these used 68 vCPU-seconds."]}}